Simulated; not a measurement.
{"formula": "BaZnGa2Si", "space_group": "Imm2", "property": "electric field gradients and quadrupole couplings", "method": {"name": "r²SCAN", "program": "dft", "known_error": "In our tests on 74 crystals, 83 quadrupole couplings of various elements lay typically 10% from the measured ones, and within 25% four times in five, though small ones can be far off."}, "notes": ["The gradients are for atoms at rest. Vzz is the tensor's principal value of largest size. A coupling is the size of eQVzz/h, for the isotope's tabulated quadrupole moment Q (Stone, IAEA, INDC(NDS)-0833, 2021). A site's number counts its element's sites in the structure's order."], "caution": "Some of these results are doubtful; see the notes after them.", "structure": {"cell": {"a": 4.535, "b": 4.535, "c": 10.406}, "sites": [["Ba", "2a", 0, 0, 0], ["Zn", "2b", 0, 0.5, 0.2496], ["Ga", "2a", 0, 0, 0.3786], ["Ga", "2b", 0, 0.5, 0.75], ["Si", "2a", 0, 0, 0.6219]], "relaxed_in": "r²SCAN", "starting_structure": "a calculated one from the Alexandria database"}, "values": {"sites": {"Ba": {"Vzz_1e21_V_per_m2": 5.15, "asymmetry": 0.21, "isotope": "137Ba", "quadrupole_coupling_size_MHz": 29.4, "highest_NQR_line_MHz": 14.8}, "Zn": {"Vzz_1e21_V_per_m2": -2.93, "asymmetry": 0.12, "isotope": "67Zn", "quadrupole_coupling_size_MHz": 8.65, "highest_NQR_line_MHz": 2.59}, "Ga1": {"Vzz_1e21_V_per_m2": -2.26, "asymmetry": 0.12, "Vzz_axis": "along b", "isotope": "69Ga", "quadrupole_coupling_size_MHz": 9.34, "highest_NQR_line_MHz": 4.68}, "Ga2": {"Vzz_1e21_V_per_m2": -5.07, "asymmetry": 0.45, "Vzz_axis": "along c", "isotope": "69Ga", "quadrupole_coupling_size_MHz": 21.0, "highest_NQR_line_MHz": 10.8}, "Si": {"Vzz_1e21_V_per_m2": -1.8, "asymmetry": 0.33}}}, "ground_state": {"method": "r²SCAN", "program": "dft", "energy_above_hull_meV_per_atom": 28, "magnetic_order": "none"}, "notes_on_the_results": {"notes": ["By Löwdin's projections, Ga1's p orbital along the axis of Vzz holds 0.97 electrons, and the two across it 0.75 each on average; Ga2's p orbital along the axis of Vzz holds 0.73 electrons, and the two across it 0.70 each on average. These counts move charge from anions to cations, so they compare only between sites with like neighbours, and to about 0.03 electron. In our tests such counts followed large changes of a gradient, but not always those of about 10%.", "At Ba, Zn and Si, a coarser mesh of k-points may change the gradient by up to a quarter, or by 0.04 × 10²¹ V/m² where it is small."]}, "run_times": {"this_property": ["r²SCAN single point with electric field gradients (5 atoms, 3,888 k-points): 24 s on 16 vCPUs (AMD EPYC).", "r²SCAN single point with electric field gradients (5 atoms, 1,728 k-points): 32 s on 4 vCPUs (AMD EPYC).", "r²SCAN single point (5 atoms, 864 k-points): 29 s on 4 vCPUs (AMD EPYC).", "Together these used 10 vCPU-minutes."]}}